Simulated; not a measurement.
{"series": "recombinative desorption, as the site changes (reaction: Cl* + H* → HCl(g); crystal: Si; face: (001)-2×1; cover of the other sites: none; a guest atom: with one Sb atom just under the site)", "what_changes": "the site", "about": "These values are gathered from the members' own records, and the series may have further members that aren't given here. A pair of members is compared in the methods that have both. The methods disagree on it if two put it in opposite orders, each by more than any stated margin, and it's otherwise too close to tell if one is within that margin. Signs are counted likewise. A percentage is null where the mean size is within the margin. Agreement between methods doesn't show that they're right.", "quantities": [{"quantity": "the largest rise on the whole way from the reactants to the products, any desorption included, in eV", "methods_and_checks": ["Plane-wave PAW DFT on slabs in the DFT code, with no zero-point terms. A learned potential proposed the structures, r²SCAN+rVV10 converged them, and any other method is a single point on those. This sort of step missed our check against measurements. Against 6 measured barriers to the desorption of H₂ from Si, Ge and diamond, and of HCl and HBr from Ge, with zero-point terms added and the lowest of our mechanisms for each, r²SCAN+rVV10 was off by 0.33 eV on average (15% of their mean size), and too high in 4. On the same structures the error was 0.34 eV (15%) in HSE06-D3(BJ), 0.43 eV (19%) in rev-vdW-DF2, 0.49 eV (21%) in RPBE. Of 8 differences over 0.3 eV between those cases, r²SCAN+rVV10 had the right sign in 8, and was off by 0.63 eV (39%) on average. Most of the references rest on desorption peaks with an assumed prefactor, and are uncertain by about 15%. The largest misses, on diamond, are each for one mechanism. RPBE has no dispersion term, so can put a state that dispersion binds, as it does a large adsorbed molecule, far too high. The methods' agreement is therefore also counted without it."], "members": [{"member": "at neighbouring atoms of two dimers in one row (Si–Cl and Si–H)", "note": "Its own record lists a doubt. The program warned of one of its states in HSE06-D3(BJ).", "r²SCAN+rVV10": 2.92, "HSE06-D3(BJ)": 2.88, "rev-vdW-DF2": 2.59, "RPBE": 2.29}, {"member": "at the two atoms of one dimer (Si–Cl and Si–H)", "note": "No saddle was found. Its own record lists a doubt. The program warned of one of its states in HSE06-D3(BJ).", "r²SCAN+rVV10": 2.96, "HSE06-D3(BJ)": 2.92, "rev-vdW-DF2": 2.63, "RPBE": 2.33}], "agreement": {"margin": 0.03, "all methods but RPBE": {"on_each_member's_sign": {"agree": 2, "disagree": 0}, "on_each_pair's_order": {"agree": 1, "disagree": 0}}, "all methods": {"on_each_member's_sign": {"agree": 2, "disagree": 0}, "on_each_pair's_order": {"agree": 1, "disagree": 0}}, "HSE06-D3(BJ) against r²SCAN+rVV10": {"on_each_member's_sign": {"agree": 2, "disagree": 0}, "on_each_pair's_order": {"agree": 1, "disagree": 0}, "mean_difference": -0.04, "mean_absolute_difference_as_percent_of_the_mean_size": 1.4, "mean_absolute_difference_in_changes_between_members_as_percent_of_their_mean_size": 0.0}, "rev-vdW-DF2 against r²SCAN+rVV10": {"on_each_member's_sign": {"agree": 2, "disagree": 0}, "on_each_pair's_order": {"agree": 1, "disagree": 0}, "mean_difference": -0.33, "mean_absolute_difference_as_percent_of_the_mean_size": 11.2, "mean_absolute_difference_in_changes_between_members_as_percent_of_their_mean_size": 0.0}, "RPBE against r²SCAN+rVV10": {"on_each_member's_sign": {"agree": 2, "disagree": 0}, "on_each_pair's_order": {"agree": 1, "disagree": 0}, "mean_difference": -0.63, "mean_absolute_difference_as_percent_of_the_mean_size": 21.4, "mean_absolute_difference_in_changes_between_members_as_percent_of_their_mean_size": 0.0}}}, {"quantity": "the reaction energy, in eV", "methods_and_checks": ["Plane-wave PAW DFT on slabs in the DFT code, with no zero-point terms. A learned potential proposed the structures, r²SCAN+rVV10 converged them, and any other method is a single point on those. This sort of step missed our check against measurements. Against 6 measured barriers to the desorption of H₂ from Si, Ge and diamond, and of HCl and HBr from Ge, with zero-point terms added and the lowest of our mechanisms for each, r²SCAN+rVV10 was off by 0.33 eV on average (15% of their mean size), and too high in 4. On the same structures the error was 0.34 eV (15%) in HSE06-D3(BJ), 0.43 eV (19%) in rev-vdW-DF2, 0.49 eV (21%) in RPBE. Of 8 differences over 0.3 eV between those cases, r²SCAN+rVV10 had the right sign in 8, and was off by 0.63 eV (39%) on average. Most of the references rest on desorption peaks with an assumed prefactor, and are uncertain by about 15%. The largest misses, on diamond, are each for one mechanism. RPBE has no dispersion term, so can put a state that dispersion binds, as it does a large adsorbed molecule, far too high. The methods' agreement is therefore also counted without it."], "members": [{"member": "at neighbouring atoms of two dimers in one row (Si–Cl and Si–H)", "note": "Its own record lists a doubt. The program warned of one of its states in HSE06-D3(BJ).", "r²SCAN+rVV10": 2.92, "HSE06-D3(BJ)": 2.88, "rev-vdW-DF2": 2.59, "RPBE": 2.29}, {"member": "at the two atoms of one dimer (Si–Cl and Si–H)", "note": "Its own record lists a doubt. The program warned of one of its states in HSE06-D3(BJ).", "r²SCAN+rVV10": 2.96, "HSE06-D3(BJ)": 2.92, "rev-vdW-DF2": 2.63, "RPBE": 2.33}], "agreement": {"margin": 0.03, "all methods but RPBE": {"on_each_member's_sign": {"agree": 2, "disagree": 0}, "on_each_pair's_order": {"agree": 1, "disagree": 0}}, "all methods": {"on_each_member's_sign": {"agree": 2, "disagree": 0}, "on_each_pair's_order": {"agree": 1, "disagree": 0}}, "HSE06-D3(BJ) against r²SCAN+rVV10": {"on_each_member's_sign": {"agree": 2, "disagree": 0}, "on_each_pair's_order": {"agree": 1, "disagree": 0}, "mean_difference": -0.04, "mean_absolute_difference_as_percent_of_the_mean_size": 1.4, "mean_absolute_difference_in_changes_between_members_as_percent_of_their_mean_size": 0.0}, "rev-vdW-DF2 against r²SCAN+rVV10": {"on_each_member's_sign": {"agree": 2, "disagree": 0}, "on_each_pair's_order": {"agree": 1, "disagree": 0}, "mean_difference": -0.33, "mean_absolute_difference_as_percent_of_the_mean_size": 11.2, "mean_absolute_difference_in_changes_between_members_as_percent_of_their_mean_size": 0.0}, "RPBE against r²SCAN+rVV10": {"on_each_member's_sign": {"agree": 2, "disagree": 0}, "on_each_pair's_order": {"agree": 1, "disagree": 0}, "mean_difference": -0.63, "mean_absolute_difference_as_percent_of_the_mean_size": 21.4, "mean_absolute_difference_in_changes_between_members_as_percent_of_their_mean_size": 0.0}}}]}